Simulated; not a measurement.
{"subject": "a clean grain boundary", "material": "Ru (hcp)", "boundary": "(10-19)[1-210] symmetric tilt boundary", "method": "Plane-wave PAW DFT in our DFT code, at 0 K, without vibrations or spin–orbit coupling. The cell is a periodic bicrystal of 148 atoms, with two equivalent boundaries about 17 Å apart. r²SCAN relaxed its atoms (to 0.01 eV/Å, from a shaken start in place of the program's test for saddles) and its third vector, with the other two held at r²SCAN's bulk lattice. The boundary's energy is the bicrystal's excess over the perfect crystal, on the same k-points in the plane. The work of separation is the energy to part one boundary into two faces in the same repeat, so it has no plastic work and no larger reconstruction. The faces are as the cut leaves them, and may keep part of the boundary. r²SCAN relaxed the faces on a coarser mesh, and their energy is on the bicrystal's. The values in PBEsol and RPBE are single points on r²SCAN's structures, scaled evenly to each method's own bulk volume. The bicrystal's mesh has 54 k-points, a Gaussian smearing of 0.15 eV is extrapolated to none, and the smooth cutoff's middle is 450 eV in r²SCAN, 450 eV in PBEsol and 450 eV in RPBE. The search for lower electronic states was on for these energies.", "search": "Potentials only proposed the structures. 7,360 trials, many with annealing, varied the grains' slide and the boundary's number of atoms, in one coincidence cell alone. Most ran on the learned potential NEP89, and the learned potential PET-MAD ranked the best. The first two searches, which were independent, ended on the same energy. r²SCAN relaxed 5 candidates, and this is the lowest that ended soundly, or the simplest within 0.003 J/m² plus 0.7% of it. The cut is the weakest that the potential found among 99 flat and wavy ones, with the two weakest compared in r²SCAN.", "lab_check": "This sort missed its lab check, of clean boundaries in metals. The median of three of our higher-energy boundaries stood for a polycrystal. The energies were measured hot, and ours are at 0 K. Works of separation are unchecked.", "our_tests": "These are of samples from all our crystals. Of 62 boundaries searched again, about three times as long and from other seeds, 4 fell by 3 to 5% in energy and no other by over 1%. In 30, grains 1.7 times as thick changed the energy by 1.3% on average (at most 6.5%), and the excess volume by 0.03 Å (10% of its mean). Relaxing 13 again, with no symmetry and the program's own tolerances and test for saddles, left 12 within 0.5%, while one grain of the other transformed. On six, VASP's r²SCAN was within 3% of our DFT code's in the work of separation, and in the energy within 4%, or 0.003 J/m² for a twin of 0.02.", "geometry": {"relation": "The upper grain is the lower one turned by 180° about the boundary's normal.", "disorientation_deg": 23, "lower_grain's_directions": {"x": "[1-210]", "y": "[90-9-2]"}, "r²SCAN_lattice_constants_A": [2.704, 2.704, 4.262], "in_series": ["symmetric tilt about [1-210], at 23° (the tilt angle, which is 0° on (0001))"]}, "boundary_energy_J_m2": {"r²SCAN": 1.811, "PBEsol": 1.928, "RPBE": 1.649}, "work_of_separation_J_m2": {"r²SCAN": 4.74, "PBEsol": 5.08, "RPBE": 3.94}, "agreement": "The methods agree on the sign of the boundary's energy, and span 15% of r²SCAN's value. The methods agree on the sign of the work of separation, and span 24% of r²SCAN's value.", "r²SCAN_plain_faces": {"about": "r²SCAN relaxed the perfect crystal's slab, 14 Å thick or more and in its smallest repeat, at the flat cut on this plane that the potential found weakest. Where the grains' planes differ, it's the mean of their two slabs. The work to those faces is the work of that cleaving less the boundary's energy.", "work_of_cleaving_the_perfect_crystal_J_m2": 6.2, "work_of_separation_to_those_faces_J_m2": 4.39}, "r²SCAN_form": {"about": "A bond joins atoms within 3.24 Å. An atom is disturbed if its nearest shells, of twelve or more atoms, lie, as a root mean square, over a tenth of the shortest bond from their places in either grain. A hole's radius is the distance from its middle to the nearest nucleus. Counts are for one boundary.", "excess_volume_A3_per_A2": 0.21, "repeat_in_coincidence_cells": 1, "repeat's_area_A2": 58.1, "the_boundary's_plane_is": "no mirror or glide plane", "disturbed_atoms_per_nm2": 34.4, "net_bonds_missing_per_nm2": 13.8, "bonds_cut_in_separation_per_nm2": 43.0, "shortest_distances_A": {"bicrystal": {"Ru–Ru": 2.44}, "bulk": {"Ru–Ru": 2.64}}, "roomiest_hole's_radius_A": {"bicrystal": 2.09, "bulk": 1.89}}, "r²SCAN_sites": {"about": "The 12 most disturbed of the boundary's unlike sites, and then the bulk's.", "columns": ["element", "height_over_the_boundary_A", "in_each_repeat", "bonds", "shortest_bond_A", "mean_bond_A", "voronoi_volume_A3", "bader_charge_e"], "rows": [["Ru", -1.2, 1, 11, 2.54, 2.66, 14.0, -0.01], ["Ru", -0.78, 1, 10, 2.59, 2.66, 14.8, 0.0], ["Ru", 0.93, 1, 11, 2.53, 2.65, 13.8, -0.01], ["Ru", 2.01, 1, 10, 2.44, 2.57, 12.9, -0.05], ["Ru", 0.3, 1, 12, 2.58, 2.74, 14.5, 0.02], ["Ru", -3.41, 1, 12, 2.67, 2.73, 14.6, -0.03], ["Ru", 3.14, 1, 12, 2.64, 2.7, 14.0, -0.03], ["Ru", -2.25, 1, 10, 2.54, 2.6, 13.5, -0.04], ["Ru", 0.82, 1, 11, 2.59, 2.65, 13.7, -0.05], ["Ru", -0.75, 1, 11, 2.54, 2.71, 14.9, 0.03], ["Ru", -1.02, 1, 11, 2.56, 2.62, 13.2, -0.04], ["Ru", 2.79, 1, 11, 2.57, 2.65, 13.9, 0.01], ["Ru", "bulk", null, 12, 2.64, 2.67, 13.5, 0.0]]}, "r²SCAN_other_forms": [{"repeat_in_coincidence_cells": 1, "boundary_energy_J_m2": 1.831, "excess_volume_A3_per_A2": 0.24}, {"repeat_in_coincidence_cells": 1, "boundary_energy_J_m2": 1.865, "excess_volume_A3_per_A2": 0.2}], "r²SCAN_structure": {"about": "The relaxed bicrystal, in Cartesian Å. One boundary lies at z = 17.39, and the other at about 0.", "cell": [[2.704, 0.0, 0.0], [-1.352, 21.503, 0.0], [0.0, 0.0, 34.774]], "atoms": ["Ru 0.00 1.99 0.30", "Ru 1.35 6.98 0.58", "Ru 1.35 15.54 0.82", "Ru 0.00 4.87 0.93", "Ru 0.00 17.80 1.22", "Ru 1.35 20.06 1.74", "Ru 0.00 11.27 1.95", "Ru 1.35 9.03 2.01", "Ru 1.35 0.87 2.27", "Ru 1.35 13.46 2.43", "Ru 0.00 3.11 2.79", "Ru 0.00 15.83 3.01", "Ru 1.35 5.39 3.14", "Ru 1.35 18.10 3.52", "Ru 0.00 7.61 3.67", "Ru 0.00 20.39 3.98", "Ru 1.35 10.10 4.19", "Ru 0.00 12.34 4.43", "Ru 0.00 1.15 4.53", "Ru 1.35 14.62 4.91", "Ru 1.35 3.46 4.97", "Ru 0.00 16.91 5.42", "Ru 0.00 5.73 5.46", "Ru 1.35 8.05 5.85", "Ru 1.35 19.20 5.93", "Ru 0.00 10.37 6.34", "Ru 0.00 21.48 6.43", "Ru 1.35 12.67 6.73", "Ru 0.00 2.27 6.92", "Ru 0.00 14.95 7.17", "Ru 1.35 4.57 7.37", "Ru 1.35 17.25 7.68", "Ru 0.00 6.86 7.81", "Ru 0.00 19.53 8.17", "Ru 1.35 9.15 8.26", "Ru 0.00 11.48 8.67", "Ru 0.00 0.33 8.69", "Ru 1.35 13.76 9.13", "Ru 1.35 2.61 9.18", "Ru 0.00 16.05 9.58", "Ru 0.00 4.90 9.65", "Ru 1.35 7.20 10.06", "Ru 1.35 18.35 10.10", "Ru 0.00 9.50 10.48", "Ru 0.00 20.64 10.58", "Ru 1.35 11.79 10.91", "Ru 0.00 1.42 11.14", "Ru 0.00 14.09 11.35", "Ru 1.35 3.75 11.57", "Ru 1.35 16.38 11.82", "Ru 0.00 6.00 12.03", "Ru 0.00 18.70 12.35", "Ru 1.35 8.33 12.41", "Ru 1.35 20.93 12.86", "Ru 0.00 10.61 12.86", "Ru 1.35 12.89 13.30", "Ru 1.35 1.85 13.33", "Ru 0.00 15.20 13.71", "Ru 0.00 4.09 13.97", "Ru 1.35 17.47 14.21", "Ru 1.35 6.38 14.21", "Ru 0.00 8.66 14.64", "Ru 0.00 19.88 14.92", "Ru 1.35 10.89 15.10", "Ru 0.00 0.55 15.14", "Ru 0.00 13.26 15.51", "Ru 1.35 15.49 15.98", "Ru 1.35 4.74 16.18", "Ru 0.00 17.76 16.37", "Ru 1.35 7.49 16.61", "Ru 0.00 2.64 16.64", "Ru 0.00 9.67 17.11", "Ru 1.35 0.18 17.28", "Ru 1.35 12.05 17.33", "Ru 1.35 19.51 17.69", "Ru 0.00 14.52 17.97", "Ru 0.00 5.96 18.20", "Ru 1.35 16.63 18.32", "Ru 1.35 3.70 18.61", "Ru 0.00 1.44 19.13", "Ru 1.35 10.24 19.34", "Ru 0.00 12.48 19.39", "Ru 0.00 20.64 19.66", "Ru 0.00 8.04 19.82", "Ru 1.35 18.40 20.18", "Ru 1.35 5.68 20.40", "Ru 0.00 16.12 20.53", "Ru 0.00 3.40 20.91", "Ru 1.35 13.89 21.06", "Ru 1.35 1.11 21.37", "Ru 0.00 11.40 21.58", "Ru 1.35 9.17 21.82", "Ru 1.35 20.36 21.92", "Ru 0.00 6.88 22.30", "Ru 0.00 18.04 22.36", "Ru 1.35 4.59 22.81", "Ru 1.35 15.77 22.85", "Ru 0.00 13.45 23.23", "Ru 0.00 2.30 23.32", "Ru 1.35 11.13 23.73", "Ru 1.35 0.02 23.82", "Ru 0.00 8.84 24.12", "Ru 1.35 19.23 24.31", "Ru 1.35 6.55 24.55", "Ru 0.00 16.94 24.75", "Ru 0.00 4.26 25.07", "Ru 1.35 14.64 25.20", "Ru 1.35 1.97 25.56", "Ru 0.00 12.35 25.64", "Ru 1.35 10.03 26.06", "Ru 1.35 21.17 26.07", "Ru 0.00 7.75 26.51", "Ru 0.00 18.89 26.57", "Ru 1.35 5.45 26.97", "Ru 1.35 16.61 27.03", "Ru 0.00 14.30 27.44", "Ru 0.00 3.15 27.49", "Ru 1.35 12.00 27.86", "Ru 1.35 0.86 27.97", "Ru 0.00 9.71 28.30", "Ru 1.35 20.08 28.53", "Ru 1.35 7.41 28.74", "Ru 0.00 17.76 28.96", "Ru 0.00 5.12 29.20", "Ru 1.35 15.50 29.41", "Ru 1.35 2.80 29.73", "Ru 0.00 13.17 29.79", "Ru 0.00 0.57 30.25", "Ru 1.35 10.89 30.25", "Ru 0.00 8.62 30.69", "Ru 0.00 19.65 30.72", "Ru 1.35 6.30 31.10", "Ru 1.35 17.42 31.36", "Ru 0.00 4.04 31.60", "Ru 0.00 15.13 31.60", "Ru 1.35 12.84 32.02", "Ru 1.35 1.62 32.31", "Ru 0.00 10.62 32.48", "Ru 1.35 20.95 32.52", "Ru 1.35 8.25 32.89", "Ru 0.00 6.01 33.36", "Ru 0.00 16.77 33.57", "Ru 1.35 3.75 33.76", "Ru 0.00 14.01 34.00", "Ru 1.35 18.86 34.03", "Ru 1.35 11.83 34.50", "Ru 0.00 21.33 34.66", "Ru 0.00 9.45 34.72"]}, "run_times": ["search for the boundary's low forms, on the learned potential NEP89 (in LAMMPS) and the learned potential PET-MAD, 4 runs: 998 to 1,997 s each on 16 vCPUs (AMD EPYC).", "r²SCAN relaxation of the bulk, in our DFT code (2 atoms): 21 s on 16 vCPUs (AMD EPYC).", "r²SCAN relaxation of one form of the boundary, with single points of it and of the perfect crystal, in our DFT code, 5 runs (146 to 152 atoms): 361 to 998 s each on 32 vCPUs (AMD EPYC, Intel Xeon).", "r²SCAN single points of the bicrystal and the perfect crystal, in our DFT code, 3 runs (146 to 152 atoms): 164 to 184 s each on one H100.", "search for the weakest cut, on the learned potential PET-MAD (148 atoms): 124 s on 16 vCPUs (AMD EPYC).", "r²SCAN relaxation and single point of the cleaved cell, in our DFT code, 2 runs (148 atoms): 4,465 to 11,163 s each on 32 vCPUs (AMD EPYC, Intel Xeon).", "PBEsol relaxation of the bulk, in our DFT code (2 atoms): 17 s on 16 vCPUs (AMD EPYC).", "PBEsol single points of the bicrystal and the perfect crystal, in our DFT code (148 atoms): 86 s on one H100.", "PBEsol single point of the cleaved cell, in our DFT code, in which at least one calculation stopped for want of memory: 3,531 s on 32 vCPUs (Intel Xeon).", "PBEsol single point of the cleaved cell, in our DFT code (148 atoms): 79 s on one H100.", "RPBE relaxation of the bulk, in our DFT code (2 atoms): 17 s on 16 vCPUs (AMD EPYC).", "RPBE single points of the bicrystal and the perfect crystal, in our DFT code (148 atoms): 105 s on one H100.", "RPBE single point of the cleaved cell, in our DFT code (148 atoms): 5,002 s on 32 vCPUs (AMD EPYC 9755).", "search for the perfect crystal's weakest flat cut, on the learned potential PET-MAD (62 atoms): 32 s on 8 vCPUs (AMD EPYC).", "r²SCAN relaxation and single point of the cleaved cell, in our DFT code (62 atoms): 1,917 s on 16 vCPUs (Intel Xeon)."]}